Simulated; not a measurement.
{"material": "amorphous Ge₂₃Te₄₁S₃₆", "family": "selector and phase-change alloys", "design": {"base": "Te", "second": "Ge", "second_percent": 23, "third": "S", "third_percent": 36, "fourth": null, "fourth_percent": 0}, "nominal_atomic_percent": {"Ge": 23.0, "S": 36.0, "Te": 41.0}, "method": "One cell of this glass, which learned potentials quenched from the melt and DFT then relaxed. One cell's values scatter about the glass's. The melts were cooled under a load, which was chosen to bring six trial glasses near their measured densities. So fast a quench leaves more disorder than a real glass has, and the composition may really crystallise or unmix. VASP then calculated the cells in r²SCAN+rVV10 at one k-point, without spin. A cell counts as relaxed if no force is over 0.15 eV/Å. A learned potential proposes how the ions follow a strain or a field, and directions in which it slides are pinned. That can leave one cell's modulus a fifth too high. The moduli are Voigt's averages, an upper bound. Neighbours are counted within 0.4 Å of the sum of their covalent radii but not across four-membered rings, and their means are over the atoms. The mean bond length averages each kind of bond's median. The formation energy is from the elements' crystals and molecules, whose runs had their own cutoff and k-meshes, with no correction. The electrons' responses are plain r²SCAN's. The spectrum is of independent electrons on a finer mesh, with the empty bands raised by HSE06's shift. Tauc's line is fitted where α is 100,000 to 400,000 per cm. The index is at 1550 nm, from that spectrum alone. The index leaves out the defects' absorption, below the Tauc gap or under 0.25 eV in r²SCAN. A nearly gapless cell's index can be a fifth from the others'.", "check_against_measurements": {"summary": "Against measurements on chalcogenide films and glasses, this method's mean error, and its root-mean-square error in a change, were: density 3% low and 4% (32 cases, and 1 with no value); Young's modulus 14% low and 20% (32 cases); index 7% high and 11% (18 cases); dielectric constant κ 4% high and 24% (8 cases, and 2 with no value); Tauc gap 22% low and 29% (27 cases). Over amorphous materials of all sorts, they were 1% high and 2% for 50 bond lengths, and 1% high and 13% for 53 coordination numbers. Between like materials the Tauc gap did no better than predicting no change. There were too few cases to judge dielectric constant κ. No formation energy or thermal conductivity was compared.", "properties": {"density": {"bar": "met", "least_change_taken_as_resolved": "10%"}, "Young's modulus": {"bar": "missed, with an error in a change of 20%, against a bar of 13% and 44% for predicting no change", "least_change_taken_as_resolved": "22%"}, "refractive index": {"bar": "missed, with an error in a change of 11%, against a bar of 3.5% and 22% for predicting no change", "least_change_taken_as_resolved": "13%"}, "mean bond length": {"bar": "missed, with an error in a change of 2.7% among films, against a bar of 2% and 22% for predicting no change", "least_change_taken_as_resolved": "4%"}, "mean coordination number": {"bar": "missed, with an error in a change of 13% (15% among films), against a bar of 10% and 69% for predicting no change", "least_change_taken_as_resolved": "17%"}}, "failed": {"Tauc gap, between like materials": "an error in a change of 29%, against a bar of 9% and 24% for predicting no change"}}, "caution": "Some of these results are doubtful; see the notes after them.", "atoms_in_the_cell": {"Ge": 23, "S": 36, "Te": 41}, "density_g_per_cm3": 4.2, "youngs_modulus_gpa": 18.021, "mean_coordination": 2.5, "mean_bond_length_angstrom": 2.446, "formation_energy_ev_per_atom": -0.113, "bulk_modulus_gpa": 12.785, "shear_modulus_gpa": 7.122, "failures": [], "structure_from_the_learned_potential": {"cubic_cell_side_angstrom": 14.617, "positions_angstrom": {"Ge": [[13.392, 5.63, 8.197], [11.78, 13.786, 10.49], [3.488, 9.805, 8.776], [2.414, 12.998, 9.502], [5.833, 14.048, 4.942], [0.779, 3.775, 6.146], [7.495, 2.152, 6.255], [7.579, 5.298, 1.554], [6.527, 8.295, 7.648], [5.233, 3.124, 14.595], [9.59, 9.987, 7.999], [12.287, 8.816, 8.152], [8.656, 12.231, 10.864], [13.349, 1.909, 8.219], [9.067, 0.237, 3.776], [5.325, 6.457, 13.79], [3.472, 12.233, 6.291], [11.472, 10.747, 12.162], [13.918, 8.117, 10.967], [0.284, 0.197, 10.505], [2.286, 4.69, 13.781], [2.828, 7.26, 11.142], [4.063, 2.572, 6.687]], "S": [[11.937, 0.124, 8.433], [3.397, 6.288, 0.295], [9.22, 10.464, 12.097], [7.02, 7.169, 0.407], [2.811, 4.0, 5.337], [2.703, 11.015, 10.489], [4.021, 13.482, 8.069], [2.452, 10.342, 6.865], [11.49, 10.469, 6.909], [5.82, 3.161, 5.255], [13.177, 6.076, 10.389], [0.898, 5.102, 7.938], [0.343, 1.618, 6.662], [5.423, 11.87, 5.224], [7.363, 6.887, 9.194], [6.97, 0.021, 6.751], [12.088, 11.609, 10.193], [14.197, 9.365, 9.171], [12.706, 7.182, 6.737], [5.899, 4.464, 12.926], [3.038, 2.692, 14.498], [12.358, 8.692, 12.465], [10.458, 8.486, 9.419], [1.125, 8.223, 12.254], [8.243, 9.101, 6.454], [2.435, 0.012, 11.061], [0.328, 13.35, 8.794], [14.503, 2.343, 10.077], [6.955, 14.549, 3.103], [13.323, 14.34, 12.012], [5.815, 3.986, 1.957], [5.679, 10.11, 8.724], [9.229, 2.229, 4.819], [9.763, 14.163, 11.348], [8.673, 11.908, 8.647], [2.856, 7.673, 8.943]], "Te": [[2.534, 4.715, 11.189], [3.802, 9.611, 0.675], [6.146, 12.702, 11.402], [2.98, 9.367, 3.356], [3.666, 0.839, 4.473], [8.94, 3.297, 12.851], [8.116, 3.069, 8.618], [8.917, 12.841, 0.194], [7.921, 11.026, 2.039], [13.59, 12.32, 2.874], [6.659, 1.004, 14.399], [5.051, 8.302, 12.03], [6.08, 4.822, 9.052], [13.647, 9.846, 4.206], [10.862, 8.455, 1.31], [13.641, 2.465, 14.533], [13.849, 4.868, 4.368], [13.992, 7.94, 2.26], [1.885, 13.322, 4.566], [11.69, 3.773, 7.718], [4.776, 12.14, 1.202], [8.111, 6.156, 3.956], [11.519, 2.95, 11.759], [3.517, 13.27, 13.667], [10.789, 6.39, 3.174], [10.379, 0.228, 1.55], [9.884, 4.376, 0.726], [1.02, 13.642, 0.038], [10.277, 10.37, 3.256], [6.331, 0.79, 11.635], [14.432, 5.071, 14.536], [0.091, 11.026, 14.442], [12.633, 13.556, 5.151], [12.497, 2.51, 3.888], [11.98, 11.825, 14.466], [9.953, 12.972, 5.373], [5.615, 8.109, 3.688], [14.476, 1.378, 2.394], [1.682, 6.868, 3.509], [4.939, 6.986, 6.075], [10.108, 5.3, 11.28]]}}, "structure_relaxed_by_dft": {"cubic_cell_side_angstrom": 14.714, "positions_angstrom": {"Ge": [[13.522, 5.651, 8.276], [11.792, 13.851, 10.528], [3.468, 9.8, 8.815], [2.345, 13.011, 9.52], [5.975, 14.089, 5.0], [0.731, 3.757, 6.218], [7.49, 2.158, 6.361], [7.749, 5.566, 1.546], [6.546, 8.328, 7.685], [5.429, 3.239, 0.034], [9.646, 10.012, 8.045], [12.367, 8.825, 8.164], [8.664, 12.25, 10.931], [13.338, 1.901, 8.273], [9.272, 0.297, 3.942], [5.374, 6.594, 13.912], [3.528, 12.245, 6.309], [11.454, 10.813, 12.165], [13.997, 8.208, 11.016], [0.201, 0.125, 10.506], [2.409, 4.774, 14.012], [2.812, 7.288, 11.212], [4.032, 2.459, 6.754]], "S": [[11.96, 0.089, 8.455], [3.468, 6.433, 0.372], [9.238, 10.397, 12.026], [7.088, 7.383, 0.35], [2.766, 3.873, 5.385], [2.649, 11.029, 10.513], [3.989, 13.508, 8.116], [2.501, 10.336, 6.863], [11.522, 10.431, 6.878], [5.799, 3.134, 5.34], [13.226, 6.162, 10.45], [0.903, 4.963, 8.113], [0.139, 1.603, 6.617], [5.529, 11.922, 5.306], [7.432, 6.95, 9.237], [6.975, 0.023, 6.88], [12.144, 11.681, 10.211], [14.261, 9.451, 9.219], [12.91, 7.195, 6.772], [5.986, 4.599, 13.036], [3.228, 2.801, 0.008], [12.443, 8.804, 12.534], [10.549, 8.508, 9.452], [1.097, 8.247, 12.323], [8.259, 9.184, 6.497], [2.335, 14.619, 11.105], [0.255, 13.38, 8.792], [14.567, 2.29, 10.095], [7.182, 14.599, 3.204], [13.337, 14.426, 12.044], [6.054, 4.167, 1.981], [5.661, 10.128, 8.785], [9.332, 2.259, 5.08], [9.774, 14.186, 11.4], [8.635, 11.893, 8.71], [2.808, 7.67, 8.998]], "Te": [[2.631, 4.732, 11.391], [3.806, 10.002, 0.881], [6.164, 12.741, 11.567], [3.013, 9.455, 3.439], [3.772, 0.737, 4.506], [8.927, 3.411, 12.981], [8.051, 3.118, 8.722], [8.907, 12.989, 0.103], [7.849, 11.103, 1.824], [13.538, 12.202, 2.914], [6.844, 1.039, 14.604], [5.041, 8.332, 12.061], [6.089, 4.945, 9.202], [14.205, 9.723, 4.041], [11.085, 8.802, 1.267], [14.438, 2.16, 14.557], [13.995, 4.953, 4.493], [14.216, 7.758, 2.074], [1.95, 13.336, 4.576], [11.744, 3.846, 7.789], [4.787, 12.558, 1.28], [8.36, 6.441, 3.898], [11.499, 3.003, 11.965], [3.375, 13.57, 13.874], [11.014, 6.561, 2.978], [10.707, 0.483, 1.819], [10.046, 4.611, 0.734], [0.86, 13.577, 0.25], [10.122, 10.546, 3.213], [6.284, 0.708, 11.87], [14.602, 4.956, 14.578], [14.6, 11.102, 14.135], [12.749, 13.447, 5.2], [12.233, 2.528, 3.199], [11.845, 11.978, 14.455], [10.026, 13.108, 5.542], [5.608, 8.309, 3.773], [14.69, 1.583, 2.521], [1.46, 6.669, 3.758], [5.101, 6.918, 6.07], [10.145, 5.344, 11.379]]}}, "notes_on_the_results": {"known_limit": "A later test found that the cells of amorphous Ge₂₃Te₄₁S₃₆ have partly unmixed. On average, Te is 67% of the atoms in a cell's richer half and 20% in the other, where a random mix would give about 49% and 33%. The means over the cells may therefore depend on their size, and needn't be a uniform film's. "}, "run_times": ["melt and quench on a learned NEP in LAMMPS, and an anneal on PET-MAD-S 1.6, 6 runs (100 atoms): 942 to 2,026 s each on 4 vCPUs (AMD EPYC).", "r²SCAN+rVV10 relaxation in VASP, 6 runs (100 atoms): 963 to 1,762 s each on 16 vCPUs (AMD EPYC, Intel Xeon).", "r²SCAN response to a field in VASP, 3 runs (100 atoms): 3,337 to 8,809 s each on 16 vCPUs (AMD EPYC).", "r²SCAN+rVV10 elastic constants in VASP, 6 runs (100 atoms): 869 to 1,683 s each on 16 vCPUs (AMD EPYC, Intel Xeon).", "HSE06 levels in VASP, 4 runs (100 atoms): 149 to 265 s each on 16 vCPUs (AMD EPYC).", "r²SCAN optical spectrum in VASP, 4 runs (100 atoms): 633 to 903 s each on 16 vCPUs (AMD EPYC).", "r²SCAN+rVV10 force constants in VASP, 2 runs (100 atoms): 639 to 1,025 s each on 16 vCPUs (AMD EPYC, Intel Xeon).", "r²SCAN response to a field in VASP, with no result: 5,976 s on 16 vCPUs (Intel Xeon)."]}